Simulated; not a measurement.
{"formula": "MnBe12", "space_group": "I4/mmm", "property": "relaxed structure and formation energy", "method": {"name": "r²SCAN", "program": "dft", "known_error": "On magnetic metals in our tests, it missed measured formation enthalpies by 0.08 eV per atom and volumes by 2% on average. Its competing phases and elements may have used one too. Put on one zero, their energies agreed within 0.13 meV per atom in nine of ten, but about one magnetic run in fifty ended in another state."}, "notes": ["A learned potential took the relaxation's first steps, and DFT finished it. No distortion of lower symmetry was looked for, except any that an order of spins or orbitals brings, so the crystal may be unstable against one.", "The hull is built from a list of measured and predicted phases of these elements, in the same method. Most of those were relaxed by a learned potential and then loosely by DFT, which in a few left the potential's cell as it was.", "In our tests the cohesive energies of 22 transition metals missed by 0.4 eV per atom on average, and a compound carries its elements' errors in proportion.", "The states at the Fermi level are averaged over about 0.1 eV.", "A label such as Be1 counts that element's sites, in the structure's order.", "The formation energy is relative to antiferromagnetic δ-Mn (lower in r²SCAN than its usual form) and hcp Be.", "Our list of phases has no other structure of this formula, so none was compared.", "r²SCAN can give a metal moments that are too large, or that the real one lacks, and can choose the wrong order."], "structure": {"cell": {"a": 7.211, "c": 4.114}, "sites": [["Mn", "2a", 0, 0, 0], ["Be", "8f", 0.25, 0.25, 0.25], ["Be", "8i", 0.3482, 0, 0], ["Be", "8j", 0.2857, 0.5, 0]], "relaxed_in": "r²SCAN", "before_relaxation": {"source": "a calculated one from the Materials Project", "space_group": "I4/mmm", "cell": {"a": 7.217, "c": 4.125}, "sites": [["Mn", "2a", 0, 0, 0], ["Be", "8f", 0.25, 0.25, 0.25], ["Be", "8i", 0.3483, 0, 0], ["Be", "8j", 0.2854, 0.5, 0]]}}, "values": {"formation_energy_eV_per_atom": -0.054, "energy_above_hull_meV_per_atom": 9, "cohesive_energy_eV_per_atom": 3.81, "band_gap_eV": 0.0, "states_at_fermi_level_per_eV_per_atom": 0.18, "unenhanced_sommerfeld_coefficient_mJ_per_K2_per_mol_of_atoms": 0.42, "density_g_per_cm3": 2.53, "volume_Å3_per_atom": 8.23, "magnetic_order": "ferromagnetic", "kind_of_order_is_decided_in_this_method": true, "net_moment_μB_per_formula_unit": 2.04, "dimensions_of_bonding": 3, "is_polar": false, "nearest_neighbours_Å": {"Be–Be": 2.06, "Mn–Be": 2.51}, "neighbours": {"Mn": "20 Be (4 at 2.51, 8 at 2.57 and 8 at 2.75 Å)", "Be1": "10 Be (2 at 2.06, 4 at 2.09 and 4 at 2.19 Å) and 2 Mn at 2.75 Å [icosahedron]", "Be2": "13 Be at 2.19 to 2.57 Å and 1 Mn at 2.51 Å", "Be3": "10 Be at 2.09 to 2.33 Å and 2 Mn at 2.57 Å [distorted icosahedron]"}, "lowest_mixture_of_other_formulas": [{"formula": "Mn2Be17", "space_group": "R-3m", "share_of_atoms": 0.731, "formation_energy_eV_per_atom": -0.086, "structure_is_from": "Alexandria"}, {"formula": "Be", "share_of_atoms": 0.269}], "energy_above_that_mixture_meV_per_atom": 9}, "measured": ["Measured: density 2.403 g/cm³ (X-ray density).", "Measured: density 2.4 g/cm³ (298 K)."], "notes_on_the_results": {"notes": ["The relaxed crystal is itself among the listed phases, one from the Materials Project, and the Materials Project or the COD lists a sample in its space group."]}, "run_times": {"relaxation_and_ground_state": ["r²SCAN single point, 5 runs (13 atoms): from 6 s (500 k-points, light settings) to 13 s (640 k-points, spin-polarised, light settings) on 4 vCPUs (AMD EPYC), summing to 50 s.", "r²SCAN single point, 9 runs (spin-polarised): from 6 s (26 atoms, 250 k-points, light settings) to 33 s (52 atoms, 300 k-points) on 16 vCPUs (AMD EPYC), summing to 2.1 min.", "r²SCAN relaxation, 7 runs (spin-polarised): from 8 s (13 atoms, 360 k-points, 6 steps) to 45 s (52 atoms, 300 k-points, 4 steps) on 16 vCPUs (AMD EPYC), summing to 2.6 min.", "r²SCAN single point with band energies (13 atoms, 864 k-points, bands at 195 k-points, spin-polarised): 9 s on 16 vCPUs (AMD EPYC).", "Together these used 81 vCPU-minutes."]}}